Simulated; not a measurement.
{"formula": "C10H15ClN4O2S", "space_group": "P-1", "property": "electric field gradients and quadrupole couplings", "method": {"name": "r²SCAN+rVV10", "program": "dft", "known_error": "In our tests on 74 crystals, 83 quadrupole couplings of various elements lay typically 10% from the measured ones, and within 25% four times in five, though small ones can be far off."}, "notes": ["The gradients are for atoms at rest. Vzz is the tensor's principal value of largest size. A coupling is the size of eQVzz/h, for the isotope's tabulated quadrupole moment Q (Stone, IAEA, INDC(NDS)-0833, 2021). A site's number counts its element's sites in the structure's order.", "Our tests had no ²H, and no ¹⁴N in a molecule. Where water or a CH₃, NH₃ or NH₄ group turns, a measured coupling is an average, and can be far smaller."], "caution": "Some of these results are doubtful; see the notes after them.", "values": {"sites": {"C1": {"Vzz_1e21_V_per_m2": -2.8, "asymmetry": 0.43}, "C2": {"Vzz_1e21_V_per_m2": -2.7, "asymmetry": 0.16}, "C3": {"Vzz_1e21_V_per_m2": -2.48, "asymmetry": 0.54}, "C4": {"Vzz_1e21_V_per_m2": 2.64, "asymmetry": 0.19}, "C5": {"Vzz_1e21_V_per_m2": 2.43, "asymmetry": 0.27}, "C6": {"Vzz_1e21_V_per_m2": 1.42, "asymmetry": 0.55}, "C7": {"Vzz_1e21_V_per_m2": 3.96, "asymmetry": 0.5}, "C8": {"Vzz_1e21_V_per_m2": 1.99, "asymmetry": 0.74}, "C9": {"Vzz_1e21_V_per_m2": 2.17, "asymmetry": 0.97}, "C10": {"Vzz_1e21_V_per_m2": 3.28, "asymmetry": 0.2}, "H1": {"Vzz_1e21_V_per_m2": 2.83, "asymmetry": 0.1, "isotope": "2H", "quadrupole_coupling_size_MHz": 0.196, "highest_NQR_line_MHz": 0.152}, "H2": {"Vzz_1e21_V_per_m2": 2.66, "asymmetry": 0.04, "isotope": "2H", "quadrupole_coupling_size_MHz": 0.184, "highest_NQR_line_MHz": 0.139}, "H3": {"Vzz_1e21_V_per_m2": 2.67, "asymmetry": 0.07, "isotope": "2H", "quadrupole_coupling_size_MHz": 0.184, "highest_NQR_line_MHz": 0.141}, "H4": {"Vzz_1e21_V_per_m2": 2.42, "asymmetry": 0.18, "isotope": "2H", "quadrupole_coupling_size_MHz": 0.167, "highest_NQR_line_MHz": 0.133}, "H5": {"Vzz_1e21_V_per_m2": 2.5, "asymmetry": 0.17, "isotope": "2H", "quadrupole_coupling_size_MHz": 0.173, "highest_NQR_line_MHz": 0.137}, "H6": {"Vzz_1e21_V_per_m2": 2.69, "asymmetry": 0.05, "isotope": "2H", "quadrupole_coupling_size_MHz": 0.186, "highest_NQR_line_MHz": 0.142}, "H7": {"Vzz_1e21_V_per_m2": 2.61, "asymmetry": 0.04, "isotope": "2H", "quadrupole_coupling_size_MHz": 0.181, "highest_NQR_line_MHz": 0.137}, "H8": {"Vzz_1e21_V_per_m2": 2.73, "asymmetry": 0.06, "isotope": "2H", "quadrupole_coupling_size_MHz": 0.189, "highest_NQR_line_MHz": 0.144}, "H9": {"Vzz_1e21_V_per_m2": 2.8, "asymmetry": 0.07, "isotope": "2H", "quadrupole_coupling_size_MHz": 0.193, "highest_NQR_line_MHz": 0.149}, "H10": {"Vzz_1e21_V_per_m2": 2.69, "asymmetry": 0.1, "isotope": "2H", "quadrupole_coupling_size_MHz": 0.186, "highest_NQR_line_MHz": 0.144}, "H11": {"Vzz_1e21_V_per_m2": 3.4, "asymmetry": 0.15, "isotope": "2H", "quadrupole_coupling_size_MHz": 0.235, "highest_NQR_line_MHz": 0.185}, "H12": {"Vzz_1e21_V_per_m2": 3.01, "asymmetry": 0.22, "isotope": "2H", "quadrupole_coupling_size_MHz": 0.208, "highest_NQR_line_MHz": 0.167}, "H13": {"Vzz_1e21_V_per_m2": 2.75, "asymmetry": 0.07, "isotope": "2H", "quadrupole_coupling_size_MHz": 0.19, "highest_NQR_line_MHz": 0.146}, "H14": {"Vzz_1e21_V_per_m2": 2.68, "asymmetry": 0.08, "isotope": "2H", "quadrupole_coupling_size_MHz": 0.185, "highest_NQR_line_MHz": 0.143}, "H15": {"Vzz_1e21_V_per_m2": 2.43, "asymmetry": 0.26, "isotope": "2H", "quadrupole_coupling_size_MHz": 0.168, "highest_NQR_line_MHz": 0.137}, "O1": {"Vzz_1e21_V_per_m2": 13.9, "asymmetry": 0.33, "isotope": "17O", "quadrupole_coupling_size_MHz": 8.6, "highest_NQR_line_MHz": 2.53}, "O2": {"Vzz_1e21_V_per_m2": -15.9, "asymmetry": 0.93, "isotope": "17O", "quadrupole_coupling_size_MHz": 9.85, "highest_NQR_line_MHz": 2.64}, "N1": {"Vzz_1e21_V_per_m2": 2.19, "asymmetry": 0.31, "isotope": "14N", "quadrupole_coupling_size_MHz": 1.08, "highest_NQR_line_MHz": 0.894}, "N2": {"Vzz_1e21_V_per_m2": -10.3, "asymmetry": 0.26, "isotope": "14N", "quadrupole_coupling_size_MHz": 5.1, "highest_NQR_line_MHz": 4.15}, "N3": {"Vzz_1e21_V_per_m2": -8.5, "asymmetry": 0.66, "isotope": "14N", "quadrupole_coupling_size_MHz": 4.2, "highest_NQR_line_MHz": 3.85}, "N4": {"Vzz_1e21_V_per_m2": -7.62, "asymmetry": 0.32, "isotope": "14N", "quadrupole_coupling_size_MHz": 3.77, "highest_NQR_line_MHz": 3.13}, "S": {"Vzz_1e21_V_per_m2": 20.7, "asymmetry": 0.82, "isotope": "33S", "quadrupole_coupling_size_MHz": 34.7, "highest_NQR_line_MHz": 19.2}, "Cl": {"Vzz_1e21_V_per_m2": 4.03, "asymmetry": 0.77, "Vzz_axis": "towards a neighbouring H", "isotope": "35Cl", "quadrupole_coupling_size_MHz": 7.97, "highest_NQR_line_MHz": 4.36}}}, "structure": {"cell": {"a": 7.555, "b": 7.925, "c": 12.3, "alpha": 76.02, "beta": 77.1, "gamma": 63.02}, "sites": [["C", "2i", 0.0312, 0.2943, 0.196], ["C", "2i", 0.0315, 0.0194, 0.684], ["C", "2i", 0.0881, 0.9701, 0.2108], ["C", "2i", 0.0891, 0.6868, 0.7016], ["C", "2i", 0.1254, 0.8452, 0.6396], ["C", "2i", 0.1814, 0.7952, 0.1574], ["C", "2i", 0.1784, 0.4971, 0.6611], ["C", "2i", 0.258, 0.8293, 0.5342], ["C", "2i", 0.42, 0.1398, 0.3254], ["C", "2i", 0.4249, 0.7326, 0.8519], ["H", "2i", 0.0638, 0.4097, 0.1427], ["H", "2i", 0.0676, 0.7813, 0.1226], ["H", "2i", 0.0958, 0.4136, 0.7076], ["H", "2i", 0.1416, 0.1504, 0.5578], ["H", "2i", 0.1998, 0.1255, 0.0772], ["H", "2i", 0.168, 0.5152, 0.5717], ["H", "2i", 0.2412, 0.667, 0.2204], ["H", "2i", 0.3015, 0.8008, 0.0905], ["H", "2i", 0.2822, 0.7967, 0.9043], ["H", "2i", 0.3402, 0.6918, 0.5046], ["H", "2i", 0.3888, 0.3549, 0.7567], ["H", "2i", 0.4134, 0.0102, 0.8047], ["H", "2i", 0.419, 0.6349, 0.8054], ["H", "2i", 0.4577, 0.3481, 0.0929], ["H", "2i", 0.4912, 0.8414, 0.3583], ["O", "2i", 0.0511, 0.1788, 0.6311], ["O", "2i", 0.3869, 0.3931, 0.6746], ["N", "2i", 0.1138, 0.1275, 0.1562], ["N", "2i", 0.277, 0.9827, 0.479], ["N", "2i", 0.4025, 0.9744, 0.3837], ["N", "2i", 0.4615, 0.8854, 0.7736], ["S", "2i", 0.3034, 0.3472, 0.3756], ["Cl", "2i", 0.3068, 0.2287, 0.9189]], "relaxed_in": "r²SCAN+rVV10", "starting_structure": "a measured one from the Crystallography Open Database"}, "ground_state": {"method": "r²SCAN+rVV10", "program": "dft", "energy_above_hull_meV_per_atom": 216, "magnetic_order": "none"}, "notes_on_the_results": {"notes": ["By Löwdin's projections, Cl's p orbital along the axis of Vzz holds 1.82 electrons, and the two across it 1.94 each on average. These counts move charge from anions to cations, so they compare only between sites with like neighbours, and to about 0.03 electron. In our tests an imbalance of under 0.2 electron followed the gradient poorly.", "Where the asymmetry is near 1, Vzz's sign and axis say little.", "The remaining notes are on the crystal's structure and ground state.", "In our tests on crystals of molecules, so narrow a gap in r²SCAN+rVV10 was typically 25 to 40% narrower than HSE06's, which may itself be too narrow."]}, "run_times": {"this_property": ["r²SCAN+rVV10 single point with electric field gradients (66 atoms, 75 k-points): 37 s on 16 vCPUs (Intel Xeon).", "r²SCAN+rVV10 single point (66 atoms, 75 k-points): 93 s on 16 vCPUs (Intel Xeon).", "Together these used 35 vCPU-minutes."]}}